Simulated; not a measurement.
{"formula": "Mg2VN3", "space_group": "Cmc2_1", "property": "point defect", "of": {"defect": "O on N's site", "site": ["N", "8b", 0.1484, 0.1839, 0.5824]}, "method": {"name": "HSE06 supercell at one k-point, with the atoms held where r²SCAN left them after a search in PBEsol, and corrected for its size", "program": "VASP 6.6.1, with our DFT code for the band gap and the permittivities, and pydefect 0.10.1 for the correction"}, "notes": ["Charges from +1 to −1 were calculated, in a supercell of 72 atoms whose images lie 9.8 Å apart. There, at one mean-value k-point, away from Γ, VASP relaxed eleven defect structures with PBEsol, and then, with r²SCAN, the best at each charge that the defect held. A relaxation stops, often at its first step in the second functional, once it is predicted to gain under 4 meV more in the first or 8 meV in the second, and that gain is counted. One that runs out of steps may have up to 50 meV left. The size correction (after Kumagai and Oba) uses a static permittivity of 10.4 to 14.4 by axis. Of two sites it is on the one that is lowest at a charge of +1, by 0.49 eV in PBEsol. Its other charges were started only there, and on another site its levels may differ.", "Only the nearest neighbours are listed, so longer bonds may be left out.", "The remaining notes are on the crystal's structure and ground state.", "The gap in r²SCAN is typically 20 to 30% too narrow, by our tests."], "caution": "Some of these results are doubtful; see the notes after them.", "values": {"host_band_gap_eV": 3.06, "stable_charges": [1, 0], "further_charges_may_be_stable": true, "transition_levels": [{"charges": "+1/0", "above_valence_band_eV": 1.97, "below_conduction_band_eV": 1.09}]}, "structure": {"cell": {"a": 9.849, "b": 5.788, "c": 5.05}, "sites": [["Mg", "8b", 0.1648, 0.1661, 0], ["V", "4a", 0, 0.3361, 0.4943], ["N", "4a", 0, 0.3641, 0.1296], ["N", "8b", 0.1484, 0.1839, 0.5824]], "relaxed_in": "r²SCAN", "starting_structure": "a calculated one from the Materials Project"}, "ground_state": {"method": "r²SCAN", "program": "our DFT code", "energy_above_hull_meV_per_atom": 0, "magnetic_order": "none"}, "notes_on_the_results": {"notes": ["VASP then ran HSE06 on three of the defect's structures and on the perfect cell, with the atoms held. Those are the states that were stable in r²SCAN or might become so, and the hybrid hasn't tested any other charge. The valence-band top is the perfect cell's highest level, moved by r²SCAN's step from its k-point to the true top, and the gap of 3.1 eV is HSE06's by our DFT code.", "As the Fermi level rises through the gap, the defect's charge goes from +1 to 0. (+1/0) lies 1.97 eV above the valence-band top and 1.09 eV below the conduction-band bottom. No negative state was found to be stable in the gap (but no starting structure put a second electron into the first one's distortion).", "Counting from the valence-band top, the study from r²SCAN's energies, in the same gap, has (+1/0) at 2.29 eV. That study's energy at a charge of 0 isn't plain r²SCAN's, whose self-interaction tends to spread a carrier. The trapped electron's energy is taken from its orbital, as calculated in the same structure without that carrier.", "At a charge of +1, it has 1 V at 1.85 Å and 3 Mg at 2.06 to 2.10 Å, where N had 1 V at 1.76 Å and 3 Mg at 2.07 to 2.12 Å. At a charge of 0, with one unpaired electron and 82% of the atoms' spin on one V, it has 1 V at 1.90 Å and 3 Mg at 2.02 to 2.07 Å, where N had 1 V at 1.76 Å and 3 Mg at 2.07 to 2.12 Å.", "With self-interaction taken out, the study in r²SCAN traps an electron 0.77 eV from the conduction-band bottom, at a charge of 0. Methods can differ by half an eV or more on such a carrier, even on one structure.", "At a charge of −1 the extra electrons spread widely from each of the search's usual starting structures that settled in PBEsol, whose conduction band lies too low. So four distorted starting structures were relaxed again at a k-point where that band lies 0.19 eV higher. None gave a settled structure with those electrons localised in the gap. A DX centre isn't ruled out.", "HSE06 often makes so wide a gap too narrow, by a few tenths of an eV or, in the widest, by over 2 eV, so levels may lie further from one edge or both than is given, and one just inside the true gap may be missed."], "on_the_method": {"known_error": "Twenty donors' levels were 0.13 eV from measured ones on average, but the eight deeper than 0.1 eV were 0.3 off and the worst 1.2."}}, "run_times": {"this_property": ["Our DFT code, r²SCAN single point (12 atoms, 72 k-points): 5 s on 4 vCPUs (Intel Xeon 6975P-C).", "Our DFT code, HSE06 single point with band energies (12 atoms, 64 k-points, bands at 4 k-points): 47 s on 16 vCPUs (Intel Xeon).", "Our DFT code, r²SCAN single point with band energies (12 atoms, 126 k-points, bands at 4 k-points): 15 s on 4 vCPUs (Intel Xeon).", "Our DFT code, r²SCAN DFPT Γ-point phonons, permittivity and Born charges with their ground state (12 atoms, 96 k-points, further k-points of its own for the field's response): 87 s on 4 vCPUs (Intel Xeon Platinum 8175M).", "pydefect, finite-size charge corrections, 15 runs: 2 to 4 s each on 4 vCPUs (AMD EPYC), summing to 33 s.", "Its runs, timed or not, include those on the perfect crystal, and the semilocal search for the defect's structures."]}}